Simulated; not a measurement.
{"subject": "A step of wet etching: the Si–N bond of Si(NH₂)₃–N(CH₃)₂, attacked in water by HF with H₃O⁺, with 3 further water molecules", "context": "The cluster is a free molecule that stands for one site of SiCN, with no lattice to hold it. The etchant is met in acidified HF. Clusters and etchants are crossed systematically, so this needn't be a workable etch, and one step's rate isn't a film's etch rate.", "cluster_smiles": "C[N:2](C)[Si:1](N)(N)N", "etchant_smiles": "[FH:3].[OH3+]", "numbered_atoms": "1 is the centre, 2 leaves it, and 3 or an atom like it attacks. Protons on N, O, S and halogens are free to move, so the names are of the starting forms.", "total_charge": 1, "method": {"search": "A learned potential (OrbMol-v2), with a correction for the solvent that we fitted to DFT, searched at random for the complexes, intermediates and saddles, with protons passing directly or by way of the other molecules. It kept only paths on which the named etchant breaks the named bond, though a water may bind the centre too, and which leave the cluster's other bonds whole. So an attack by another of the molecules, on another bond or on a capping group may be faster. Most of that search ran on a quicker network that we taught to copy the potential, which then refined the lowest. All structures are closed shells, so no path by way of radicals, or of the solid's own electrons and holes, was searched.", "structures_and_vibrations": "B3LYP-D4 in PySCF, in a C-PCM continuum of water with SMD's radii (but at least 2 Å for metals), then converged the lowest candidates, followed each saddle downhill to both its ends by relaxations in short steps, and gave the vibrations, by differences of its forces. Its basis is def2-SVP on H to F, and def2-TZVP on heavier atoms without the main groups' f functions, with diffuse functions on N, chalcogens and halogens. Every structure, vibration and energy here is from DFT or beyond. ", "energies": "Final energies are single points by PySCF, in the def2-TZVPD basis with density fitting, in SMD's continuum of water at 25 °C, with SMD18's radii for Br and I and at least 2 Å for each metal. Elements past Kr have def2's scalar-relativistic core potentials, and there is no other relativity, no spin–orbit coupling and no counterpoise correction. The second continuum is C-PCM, with 1.2 times the van der Waals radii (1.32 Å for H, and at least 2.4 Å for metals) and no surface tensions. The values in a vacuum are on the same structures. There most ions with two or more negative charges don't bind their last electrons, which only the basis holds in. CCSD(T) is a composite estimate of its basis limit in a vacuum, with ωB97M-V's solvation energy added: Hartree–Fock in quadruple zeta, MP2's correlation extrapolated from triple and quadruple zeta (both by PySCF), and Psi4's DLPNO-CCSD(T) less its local MP2 in triple zeta, with its normal cut-offs, but for a tight one on pairs and looser ones on triples. The bases are jun-cc-pV(n+d)Z for H, B to F and Al to Cl, cc-pwCVnZ for the d block, and aug-cc-pwCVnZ less its highest diffuse shell for the heavier p block, with core potentials from Cu on. The d block's outer cores and the heavier p block's d shells are correlated, and other cores are frozen. On 14 small reactions of ours, the local approximation was 0.014 eV (0.6% of their mean size) from canonical CCSD(T) on average, and at most 0.04 eV (3%), and bound every complex a little too weakly.", "charges_and_bond_orders": "Charges, Wiberg's bond orders (both in intrinsic atomic orbitals) and frontier levels are ωB97M-V's in SMD. Atoms are numbered by their lines in that point's own structure, and angles are in degrees.", "free_energies": "A free energy adds to each method's energy the zero-point and thermal terms of a rigid rotor and harmonic oscillator, with Grimme's free-rotor entropy for soft modes, at 1 mol/L. Each state is the lowest arrangement that was found for it, with no symmetry number or entropy of conformers, so values are for one bond. Changes of conformer and of hydrogen bonds, the moves of protons away from an intermediate's centre or within the reactants' and products' complexes, and a metal's uptake of water are all taken to be fast.", "barriers_and_rates": "The barrier is the largest rise in free energy along the path, from the separate reactants, their complex, or any intermediate that is reached before that rise's top. B3LYP-D4, with estimated thermal terms, judges which minima off the path are so reached. But where such a minimum seemed deep enough to raise the barrier, and its way in lay within about 30 kJ/mol of that top, ωB97M-V at 25 °C settles it for all methods. Every method's barrier is along the path that is lowest by ωB97M-V, which needn't be its own lowest. Rates are Eyring's, with no tunnelling or recrossing. The continuum is that of pure water at 25 °C at every temperature, which is a rough stand-in for a hot or concentrated bath, and its own entropy is counted in the energy. Bringing molecules together costs a gas's entropy here, so a barrier from the separate reactants probably grows too fast with temperature, by roughly 15 kJ/mol in 100 K, and these rates give no reliable activation energy."}, "known_errors": "These calculations missed their check against measurements, in every method. On 31 measured rates of molecules in water, ωB97M-V's barriers are 13 kJ/mol (17%) off on average, which is over a hundredfold in rate. It orders 49 of 53 clearly different pairs of molecules' rates rightly, but its differences are about as far off as the measured ones are large. Against 19 etch rates of Si, Ge and their compounds, each taken as one site's barrier, it's 27 kJ/mol (30%) off, and orders only 16 of 21 clear pairs rightly, so it doesn't predict selectivities. Its 22 activation energies are 30 kJ/mol (51%) too low on average. No molecule tested an oxidation, fluoride's attack on Si, or any bond of Si or Ge but Si–O, and nothing tested HfO₂, ZrO₂, a low-k film or any III–V compound but AlN. For Si–N bonds, ωB97M-V's barriers are 38 kJ/mol (40%) too low on average against six etch rates of silicon nitride, and they wrongly make it faster than silica in dilute HF. In our own tests, three new searches in place of the one, with an earlier and less thorough way of following them up, moved 102 barriers by 4 kJ/mol (6%) on average, 13 of them by over 10, and by at most 26. Converging and vibrating the structures again in a triple-zeta basis on every atom moved 21 smaller cases' barriers by 1.2 kJ/mol (1.4%) on average, and by at most 4. The forces leave out the grid's response. Adding it, on a finer grid, moved 34 structures' free energies by 0.3 kJ/mol on average (0.4% of a typical barrier), and by at most 3.", "separate_reactants": {"about": "The zero of every level is the cluster alone at 1 mol/L, and the etchant together with its waters at 1 mol/L, each in the continuum. That leaves out the coming together of HF and H₃O⁺ from a dilute bath, whose free energy is +21 kJ/mol by ωB97M-V at 1 mol/L, from three waters round each.", "cluster": {"centre": "Si4", "centre's_charge": 1.71, "centre's_neighbours": [{"atoms": "Si4–N2", "group": "N(C)(C), which leaves", "length_ang": 1.728, "bond_order": 0.76, "charge": -0.7, "hydrogen_bonds_accepted": 0}, {"atoms": "Si4–N5", "group": "NH₂", "length_ang": 1.725, "bond_order": 0.8, "charge": -1.05, "hydrogen_bonds_accepted": 0, "angle_from_the_leaving_atom": 105}, {"atoms": "Si4–N6", "group": "NH₂", "length_ang": 1.725, "bond_order": 0.8, "charge": -1.05, "hydrogen_bonds_accepted": 0, "angle_from_the_leaving_atom": 105}, {"atoms": "Si4–N7", "group": "NH₂", "length_ang": 1.729, "bond_order": 0.79, "charge": -1.06, "hydrogen_bonds_accepted": 0, "angle_from_the_leaving_atom": 121}], "highest_filled_eV": -8.281, "lowest_empty_eV": 0.915}, "etchant_with_its_waters": {"molecules": "HF + H₃O⁺ + 3 H₂O", "highest_filled_eV": -12.274, "imaginary_modes_counted_as_real_per_cm": ["30i"]}}, "mechanism": "associative: the centre takes a new group, and the bond breaks afterwards", "lowest_path_found": [{"point": "the reactants' complex", "molecules": "SiC₂H₁₄N₄²⁺ + F⁻ + 4 H₂O", "free_energy_at_25_C_kJ_per_mol": {"ωB97M-V": -58.4, "PBE0-D3(BJ)": -61.4, "r²SCAN-D4": -60.4, "LC-ωPBE-D3(BJ)": -63.2, "ωB97M-V in C-PCM": -60.3}, "energy_without_thermal_terms_by_ωB97M-V_kJ_per_mol": -131.7, "centre": "Si4", "centre's_charge": 1.78, "centre's_neighbours": [{"atoms": "Si4–N2", "group": "NH(C)(C), which leaves", "length_ang": 1.844, "bond_order": 0.56, "charge": -0.52, "hydrogen_bonds_accepted": 0}, {"atoms": "Si4–N5", "group": "NH₂", "length_ang": 1.667, "bond_order": 0.95, "charge": -1.03, "hydrogen_bonds_accepted": 0, "angle_from_the_leaving_atom": 114}, {"atoms": "Si4–N6", "group": "NH₂", "length_ang": 1.671, "bond_order": 0.94, "charge": -1.03, "hydrogen_bonds_accepted": 0, "angle_from_the_leaving_atom": 106}, {"atoms": "Si4–N7", "group": "NH₃", "length_ang": 1.804, "bond_order": 0.61, "charge": -0.83, "hydrogen_bonds_accepted": 0, "angle_from_the_leaving_atom": 102}]}, {"point": "saddle 1", "what": "Between the two ends of its descents, Si4–F8 forms.", "unstable_mode_per_cm": "120i", "that_mode_mostly_changes": ["Si4–F8"], "free_energy_at_25_C_kJ_per_mol": {"ωB97M-V": -51.8, "PBE0-D3(BJ)": -44.2, "r²SCAN-D4": -49.4, "LC-ωPBE-D3(BJ)": -51.8, "ωB97M-V in C-PCM": -52.1}, "energy_without_thermal_terms_by_ωB97M-V_kJ_per_mol": -127.5, "centre": "Si4", "centre's_charge": 1.76, "centre's_neighbours": [{"atoms": "Si4–N2", "group": "NH(C)(C), which leaves", "length_ang": 1.864, "bond_order": 0.53, "charge": -0.49, "hydrogen_bonds_accepted": 0}, {"atoms": "Si4–N5", "group": "NH₃", "length_ang": 1.813, "bond_order": 0.62, "charge": -0.79, "hydrogen_bonds_accepted": 0, "angle_from_the_leaving_atom": 104}, {"atoms": "Si4–N6", "group": "NH₂", "length_ang": 1.697, "bond_order": 0.86, "charge": -1.05, "hydrogen_bonds_accepted": 0, "angle_from_the_leaving_atom": 107}, {"atoms": "Si4–N7", "group": "NH₂", "length_ang": 1.671, "bond_order": 0.95, "charge": -1.01, "hydrogen_bonds_accepted": 0, "angle_from_the_leaving_atom": 115}, {"atoms": "Si4–F8", "group": "F", "length_ang": 2.44, "bond_order": 0.13, "charge": -0.69, "hydrogen_bonds_accepted": 2, "angle_from_the_leaving_atom": 72}]}, {"point": "intermediate 1", "what": "an adduct", "molecules": "SiC₂H₁₄N₄F⁺ + 4 H₂O", "free_energy_at_25_C_kJ_per_mol": {"ωB97M-V": -137.4, "PBE0-D3(BJ)": -130.6, "r²SCAN-D4": -136.2, "LC-ωPBE-D3(BJ)": -135.2, "ωB97M-V in C-PCM": -138.2}, "energy_without_thermal_terms_by_ωB97M-V_kJ_per_mol": -232.6, "centre": "Si4", "centre's_charge": 1.78, "centre's_neighbours": [{"atoms": "Si4–N2", "group": "NH(C)(C), which leaves", "length_ang": 2.002, "bond_order": 0.43, "charge": -0.47, "hydrogen_bonds_accepted": 0}, {"atoms": "Si4–N5", "group": "NH₃", "length_ang": 1.941, "bond_order": 0.48, "charge": -0.77, "hydrogen_bonds_accepted": 0, "angle_from_the_leaving_atom": 177}, {"atoms": "Si4–N6", "group": "NH₂", "length_ang": 1.732, "bond_order": 0.79, "charge": -1.01, "hydrogen_bonds_accepted": 1, "angle_from_the_leaving_atom": 91}, {"atoms": "Si4–N7", "group": "NH₂", "length_ang": 1.721, "bond_order": 0.81, "charge": -1.01, "hydrogen_bonds_accepted": 1, "angle_from_the_leaving_atom": 91}, {"atoms": "Si4–F8", "group": "F", "length_ang": 1.643, "bond_order": 0.58, "charge": -0.6, "hydrogen_bonds_accepted": 0, "angle_from_the_leaving_atom": 88}]}, {"point": "saddle 2", "what": "Between the two ends of its descents, Si4–N2 breaks.", "unstable_mode_per_cm": "35i", "that_mode_mostly_changes": ["N2–Si4"], "free_energy_at_25_C_kJ_per_mol": {"ωB97M-V": -92.1, "PBE0-D3(BJ)": -86.3, "r²SCAN-D4": -88.5, "LC-ωPBE-D3(BJ)": -86.8, "ωB97M-V in C-PCM": -100.8}, "energy_without_thermal_terms_by_ωB97M-V_kJ_per_mol": -163.1, "centre": "Si4", "centre's_charge": 1.87, "centre's_neighbours": [{"atoms": "Si4–N2", "group": "NH(C)(C), which leaves", "length_ang": 3.066, "bond_order": 0.06, "charge": -0.53, "hydrogen_bonds_accepted": 0}, {"atoms": "Si4–N5", "group": "NH₂", "length_ang": 1.709, "bond_order": 0.82, "charge": -1.02, "hydrogen_bonds_accepted": 1, "angle_from_the_leaving_atom": 173}, {"atoms": "Si4–N6", "group": "NH₂", "length_ang": 1.67, "bond_order": 0.92, "charge": -1.04, "hydrogen_bonds_accepted": 0, "angle_from_the_leaving_atom": 74}, {"atoms": "Si4–N7", "group": "NH₃", "length_ang": 1.806, "bond_order": 0.59, "charge": -0.8, "hydrogen_bonds_accepted": 0, "angle_from_the_leaving_atom": 71}, {"atoms": "Si4–F8", "group": "F", "length_ang": 1.611, "bond_order": 0.63, "charge": -0.57, "hydrogen_bonds_accepted": 0, "angle_from_the_leaving_atom": 73}]}, {"point": "the products' complex", "molecules": "SiH₁₁N₃O₂F⁺ + C₂H₇N + 2 H₂O", "free_energy_at_25_C_kJ_per_mol": {"ωB97M-V": -219.3, "PBE0-D3(BJ)": -210.4, "r²SCAN-D4": -221.1, "LC-ωPBE-D3(BJ)": -219.8, "ωB97M-V in C-PCM": -227.0}, "energy_without_thermal_terms_by_ωB97M-V_kJ_per_mol": -316.0, "centre": "Si4", "centre's_charge": 1.83, "centre's_neighbours": [{"atoms": "Si4–N2", "group": "NH(C)(C), which leaves", "length_ang": 4.067, "bond_order": 0, "charge": -0.51, "hydrogen_bonds_accepted": 1}, {"atoms": "Si4–N5", "group": "NH₃", "length_ang": 1.968, "bond_order": 0.44, "charge": -0.75, "hydrogen_bonds_accepted": 0}, {"atoms": "Si4–N6", "group": "NH₃", "length_ang": 1.951, "bond_order": 0.46, "charge": -0.76, "hydrogen_bonds_accepted": 0}, {"atoms": "Si4–N7", "group": "NH₃", "length_ang": 1.925, "bond_order": 0.49, "charge": -0.78, "hydrogen_bonds_accepted": 0}, {"atoms": "Si4–F8", "group": "F", "length_ang": 1.711, "bond_order": 0.5, "charge": -0.65, "hydrogen_bonds_accepted": 0}, {"atoms": "Si4–O9", "group": "OH", "length_ang": 1.722, "bond_order": 0.63, "charge": -0.95, "hydrogen_bonds_accepted": 0}, {"atoms": "Si4–O12", "group": "OH", "length_ang": 1.731, "bond_order": 0.58, "charge": -0.91, "hydrogen_bonds_accepted": 1}]}], "another_path": {"mechanism": "associative: the centre takes a new group, and the bond breaks afterwards", "points": ["the reactants' complex", {"point": "saddle 3", "what": "Between the two ends of its descents, Si4–O9 forms.", "unstable_mode_per_cm": "79i", "that_mode_mostly_changes": ["Si4–O9"], "free_energy_at_25_C_kJ_per_mol": {"ωB97M-V": -50.5, "PBE0-D3(BJ)": -42.7, "r²SCAN-D4": -46.0, "LC-ωPBE-D3(BJ)": -52.0, "ωB97M-V in C-PCM": -44.3}, "energy_without_thermal_terms_by_ωB97M-V_kJ_per_mol": -121.3, "centre": "Si4", "centre's_charge": 1.75, "centre's_neighbours": [{"atoms": "Si4–N2", "group": "NH(C)(C), which leaves", "length_ang": 1.857, "bond_order": 0.58, "charge": -0.5, "hydrogen_bonds_accepted": 0}, {"atoms": "Si4–N5", "group": "NH₂", "length_ang": 1.679, "bond_order": 0.9, "charge": -1.03, "hydrogen_bonds_accepted": 0, "angle_from_the_leaving_atom": 101}, {"atoms": "Si4–N6", "group": "NH₂", "length_ang": 1.677, "bond_order": 0.92, "charge": -1.03, "hydrogen_bonds_accepted": 0, "angle_from_the_leaving_atom": 105}, {"atoms": "Si4–N7", "group": "NH₃", "length_ang": 1.825, "bond_order": 0.59, "charge": -0.8, "hydrogen_bonds_accepted": 0, "angle_from_the_leaving_atom": 100}, {"atoms": "Si4–O9", "group": "OH₂", "length_ang": 2.723, "bond_order": 0.09, "charge": -0.79, "hydrogen_bonds_accepted": 0, "angle_from_the_leaving_atom": 171}], "other_imaginary_modes_counted_as_real_per_cm": ["28i"]}, {"point": "intermediate 2", "what": "an adduct", "molecules": "SiC₂H₁₆N₄O²⁺ + F⁻ + 3 H₂O", "free_energy_at_25_C_kJ_per_mol": {"ωB97M-V": -88.6, "PBE0-D3(BJ)": -81.3, "r²SCAN-D4": -88.6, "LC-ωPBE-D3(BJ)": -93.7, "ωB97M-V in C-PCM": -85.5}, "energy_without_thermal_terms_by_ωB97M-V_kJ_per_mol": -168.9, "centre": "Si4", "centre's_charge": 1.72, "centre's_neighbours": [{"atoms": "Si4–N2", "group": "NH(C)(C), which leaves", "length_ang": 1.919, "bond_order": 0.48, "charge": -0.49, "hydrogen_bonds_accepted": 0}, {"atoms": "Si4–N5", "group": "NH₃", "length_ang": 1.997, "bond_order": 0.44, "charge": -0.77, "hydrogen_bonds_accepted": 0, "angle_from_the_leaving_atom": 87}, {"atoms": "Si4–N6", "group": "NH₂", "length_ang": 1.699, "bond_order": 0.87, "charge": -1.03, "hydrogen_bonds_accepted": 0, "angle_from_the_leaving_atom": 112}, {"atoms": "Si4–N7", "group": "NH₂", "length_ang": 1.701, "bond_order": 0.87, "charge": -1.03, "hydrogen_bonds_accepted": 0, "angle_from_the_leaving_atom": 114}, {"atoms": "Si4–O9", "group": "OH₂", "length_ang": 1.785, "bond_order": 0.51, "charge": -0.74, "hydrogen_bonds_accepted": 0, "angle_from_the_leaving_atom": 92}]}, {"point": "saddle 4", "what": "Between the two ends of its descents, H28 moves from O9 to O11 and H32 moves from O11 to F8.", "unstable_mode_per_cm": "436i", "that_mode_mostly_changes": ["O9–H28", "O11–H28"], "free_energy_at_25_C_kJ_per_mol": {"ωB97M-V": -68.1, "PBE0-D3(BJ)": -63.8, "r²SCAN-D4": -72.9, "LC-ωPBE-D3(BJ)": -74.2, "ωB97M-V in C-PCM": -63.8}, "energy_without_thermal_terms_by_ωB97M-V_kJ_per_mol": -145.5, "centre": "Si4", "centre's_charge": 1.71, "centre's_neighbours": [{"atoms": "Si4–N2", "group": "NH(C)(C), which leaves", "length_ang": 2.043, "bond_order": 0.41, "charge": -0.48, "hydrogen_bonds_accepted": 0}, {"atoms": "Si4–N5", "group": "NH₃", "length_ang": 1.895, "bond_order": 0.5, "charge": -0.78, "hydrogen_bonds_accepted": 0, "angle_from_the_leaving_atom": 87}, {"atoms": "Si4–N6", "group": "NH₂", "length_ang": 1.703, "bond_order": 0.86, "charge": -1.02, "hydrogen_bonds_accepted": 0, "angle_from_the_leaving_atom": 91}, {"atoms": "Si4–N7", "group": "NH₂", "length_ang": 1.705, "bond_order": 0.85, "charge": -1.02, "hydrogen_bonds_accepted": 0, "angle_from_the_leaving_atom": 89}, {"atoms": "Si4–O9", "group": "OH", "length_ang": 1.78, "bond_order": 0.53, "charge": -0.82, "hydrogen_bonds_accepted": 1, "angle_from_the_leaving_atom": 174}], "other_changing_bonds": [{"atoms": "F8–H32", "length_ang": 1.348, "bond_order": 0.25}, {"atoms": "O9–H28", "length_ang": 1.295, "bond_order": 0.35}, {"atoms": "O11–H28", "length_ang": 1.14, "bond_order": 0.49}, {"atoms": "O11–H32", "length_ang": 1.07, "bond_order": 0.58}], "other_imaginary_modes_counted_as_real_per_cm": ["99i"]}, {"point": "intermediate 3", "what": "an adduct", "molecules": "SiC₂H₁₅N₄O⁺ + HF + 3 H₂O", "free_energy_at_25_C_kJ_per_mol": {"ωB97M-V": -108.8, "PBE0-D3(BJ)": -106.2, "r²SCAN-D4": -109.0, "LC-ωPBE-D3(BJ)": -114.8, "ωB97M-V in C-PCM": -105.9}, "energy_without_thermal_terms_by_ωB97M-V_kJ_per_mol": -192.4, "centre": "Si4", "centre's_charge": 1.74, "centre's_neighbours": [{"atoms": "Si4–N2", "group": "NH(C)(C), which leaves", "length_ang": 2.023, "bond_order": 0.42, "charge": -0.47, "hydrogen_bonds_accepted": 0}, {"atoms": "Si4–N5", "group": "NH₂", "length_ang": 1.729, "bond_order": 0.81, "charge": -1.0, "hydrogen_bonds_accepted": 1, "angle_from_the_leaving_atom": 89}, {"atoms": "Si4–N6", "group": "NH₂", "length_ang": 1.763, "bond_order": 0.72, "charge": -0.95, "hydrogen_bonds_accepted": 1, "angle_from_the_leaving_atom": 91}, {"atoms": "Si4–N7", "group": "NH₃", "length_ang": 1.976, "bond_order": 0.44, "charge": -0.76, "hydrogen_bonds_accepted": 0, "angle_from_the_leaving_atom": 178}, {"atoms": "Si4–O9", "group": "OH", "length_ang": 1.652, "bond_order": 0.73, "charge": -0.9, "hydrogen_bonds_accepted": 1, "angle_from_the_leaving_atom": 93}]}, {"point": "saddle 5", "what": "Between the two ends of its descents, H22 moves from O10 to N6 and H29 moves from F8 to O10.", "unstable_mode_per_cm": "285i", "that_mode_mostly_changes": ["N6–H22"], "free_energy_at_25_C_kJ_per_mol": {"ωB97M-V": -108.0, "PBE0-D3(BJ)": -95.7, "r²SCAN-D4": -103.8, "LC-ωPBE-D3(BJ)": -105.9, "ωB97M-V in C-PCM": -108.3}, "energy_without_thermal_terms_by_ωB97M-V_kJ_per_mol": -183.2, "centre": "Si4", "centre's_charge": 1.7, "centre's_neighbours": [{"atoms": "Si4–N2", "group": "NH(C)(C), which leaves", "length_ang": 2.0, "bond_order": 0.43, "charge": -0.48, "hydrogen_bonds_accepted": 0}, {"atoms": "Si4–N5", "group": "NH₃", "length_ang": 1.994, "bond_order": 0.42, "charge": -0.76, "hydrogen_bonds_accepted": 0, "angle_from_the_leaving_atom": 180}, {"atoms": "Si4–N6", "group": "NH₂", "length_ang": 1.726, "bond_order": 0.79, "charge": -1.04, "hydrogen_bonds_accepted": 0, "angle_from_the_leaving_atom": 91}, {"atoms": "Si4–N7", "group": "NH₂", "length_ang": 1.714, "bond_order": 0.83, "charge": -1.03, "hydrogen_bonds_accepted": 0, "angle_from_the_leaving_atom": 91}, {"atoms": "Si4–O9", "group": "OH", "length_ang": 1.672, "bond_order": 0.69, "charge": -0.93, "hydrogen_bonds_accepted": 1, "angle_from_the_leaving_atom": 94}], "other_changing_bonds": [{"atoms": "N6–H22", "length_ang": 2.469, "bond_order": 0}, {"atoms": "F8–H29", "length_ang": 1.032, "bond_order": 0.53}, {"atoms": "O10–H29", "length_ang": 1.373, "bond_order": 0.28}]}, {"point": "intermediate 4", "what": "an adduct", "molecules": "SiC₂H₁₆N₄O²⁺ + F⁻ + 3 H₂O", "free_energy_at_25_C_kJ_per_mol": {"ωB97M-V": -127.3, "PBE0-D3(BJ)": -121.4, "r²SCAN-D4": -129.0, "LC-ωPBE-D3(BJ)": -132.0, "ωB97M-V in C-PCM": -124.5}, "energy_without_thermal_terms_by_ωB97M-V_kJ_per_mol": -224.3, "centre": "Si4", "centre's_charge": 1.73, "centre's_neighbours": [{"atoms": "Si4–N2", "group": "NH(C)(C), which leaves", "length_ang": 1.893, "bond_order": 0.51, "charge": -0.5, "hydrogen_bonds_accepted": 0}, {"atoms": "Si4–N5", "group": "NH₂", "length_ang": 1.697, "bond_order": 0.9, "charge": -1.02, "hydrogen_bonds_accepted": 0, "angle_from_the_leaving_atom": 118}, {"atoms": "Si4–N6", "group": "NH₃", "length_ang": 1.944, "bond_order": 0.48, "charge": -0.77, "hydrogen_bonds_accepted": 0, "angle_from_the_leaving_atom": 90}, {"atoms": "Si4–N7", "group": "NH₃", "length_ang": 1.959, "bond_order": 0.46, "charge": -0.76, "hydrogen_bonds_accepted": 0, "angle_from_the_leaving_atom": 92}, {"atoms": "Si4–O9", "group": "OH", "length_ang": 1.64, "bond_order": 0.78, "charge": -0.94, "hydrogen_bonds_accepted": 0, "angle_from_the_leaving_atom": 109}]}, {"point": "saddle 6", "what": "Between the two ends of its descents, Si4–F8 forms.", "unstable_mode_per_cm": "80i", "that_mode_mostly_changes": ["Si4–F8"], "free_energy_at_25_C_kJ_per_mol": {"ωB97M-V": -84.7, "PBE0-D3(BJ)": -72.3, "r²SCAN-D4": -84.4, "LC-ωPBE-D3(BJ)": -86.1, "ωB97M-V in C-PCM": -73.1}, "energy_without_thermal_terms_by_ωB97M-V_kJ_per_mol": -183.5, "centre": "Si4", "centre's_charge": 1.74, "centre's_neighbours": [{"atoms": "Si4–N2", "group": "NH(C)(C), which leaves", "length_ang": 1.97, "bond_order": 0.47, "charge": -0.47, "hydrogen_bonds_accepted": 0}, {"atoms": "Si4–N5", "group": "NH₃", "length_ang": 1.938, "bond_order": 0.49, "charge": -0.76, "hydrogen_bonds_accepted": 0, "angle_from_the_leaving_atom": 89}, {"atoms": "Si4–N6", "group": "NH₂", "length_ang": 1.696, "bond_order": 0.86, "charge": -1.04, "hydrogen_bonds_accepted": 0, "angle_from_the_leaving_atom": 111}, {"atoms": "Si4–N7", "group": "NH₃", "length_ang": 1.92, "bond_order": 0.5, "charge": -0.76, "hydrogen_bonds_accepted": 0, "angle_from_the_leaving_atom": 138}, {"atoms": "Si4–F8", "group": "F", "length_ang": 2.724, "bond_order": 0.08, "charge": -0.68, "hydrogen_bonds_accepted": 3, "angle_from_the_leaving_atom": 70}, {"atoms": "Si4–O9", "group": "OH", "length_ang": 1.675, "bond_order": 0.71, "charge": -0.94, "hydrogen_bonds_accepted": 0, "angle_from_the_leaving_atom": 89}]}, {"point": "intermediate 5", "what": "an adduct", "molecules": "SiC₂H₁₆N₄OF⁺ + 3 H₂O", "free_energy_at_25_C_kJ_per_mol": {"ωB97M-V": -166.3, "PBE0-D3(BJ)": -155.1, "r²SCAN-D4": -164.9, "LC-ωPBE-D3(BJ)": -166.4, "ωB97M-V in C-PCM": -170.7}, "energy_without_thermal_terms_by_ωB97M-V_kJ_per_mol": -263.8, "centre": "Si4", "centre's_charge": 1.76, "centre's_neighbours": [{"atoms": "Si4–N2", "group": "NH(C)(C), which leaves", "length_ang": 2.026, "bond_order": 0.42, "charge": -0.46, "hydrogen_bonds_accepted": 0}, {"atoms": "Si4–N5", "group": "NH₃", "length_ang": 1.978, "bond_order": 0.44, "charge": -0.76, "hydrogen_bonds_accepted": 0, "angle_from_the_leaving_atom": 170}, {"atoms": "Si4–N6", "group": "NH₂", "length_ang": 1.794, "bond_order": 0.68, "charge": -0.99, "hydrogen_bonds_accepted": 1, "angle_from_the_leaving_atom": 96}, {"atoms": "Si4–N7", "group": "NH₃", "length_ang": 1.979, "bond_order": 0.46, "charge": -0.75, "hydrogen_bonds_accepted": 0, "angle_from_the_leaving_atom": 85}, {"atoms": "Si4–F8", "group": "F", "length_ang": 1.696, "bond_order": 0.51, "charge": -0.64, "hydrogen_bonds_accepted": 0, "angle_from_the_leaving_atom": 91}, {"atoms": "Si4–O9", "group": "OH", "length_ang": 1.731, "bond_order": 0.59, "charge": -0.9, "hydrogen_bonds_accepted": 1, "angle_from_the_leaving_atom": 90}]}, {"point": "saddle 7", "what": "Between the two ends of its descents, Si4–N2 breaks.", "unstable_mode_per_cm": "56i", "that_mode_mostly_changes": ["N2–Si4"], "free_energy_at_25_C_kJ_per_mol": {"ωB97M-V": -130.8, "PBE0-D3(BJ)": -121.0, "r²SCAN-D4": -129.9, "LC-ωPBE-D3(BJ)": -127.5, "ωB97M-V in C-PCM": -133.9}, "energy_without_thermal_terms_by_ωB97M-V_kJ_per_mol": -222.2, "centre": "Si4", "centre's_charge": 1.83, "centre's_neighbours": [{"atoms": "Si4–N2", "group": "NH(C)(C), which leaves", "length_ang": 3.056, "bond_order": 0.06, "charge": -0.53, "hydrogen_bonds_accepted": 0}, {"atoms": "Si4–N5", "group": "NH₃", "length_ang": 1.97, "bond_order": 0.44, "charge": -0.77, "hydrogen_bonds_accepted": 0, "angle_from_the_leaving_atom": 78}, {"atoms": "Si4–N6", "group": "NH₂", "length_ang": 1.735, "bond_order": 0.8, "charge": -0.98, "hydrogen_bonds_accepted": 1, "angle_from_the_leaving_atom": 75}, {"atoms": "Si4–N7", "group": "NH₃", "length_ang": 1.891, "bond_order": 0.53, "charge": -0.75, "hydrogen_bonds_accepted": 0, "angle_from_the_leaving_atom": 67}, {"atoms": "Si4–F8", "group": "F", "length_ang": 1.683, "bond_order": 0.53, "charge": -0.63, "hydrogen_bonds_accepted": 0, "angle_from_the_leaving_atom": 93}, {"atoms": "Si4–O9", "group": "OH", "length_ang": 1.661, "bond_order": 0.72, "charge": -0.91, "hydrogen_bonds_accepted": 1, "angle_from_the_leaving_atom": 166}]}, "the products' complex"]}, "net_reaction": {"about": "That bond's reaction with the neutral reagent, between separate molecules in the continuum with no explicit water, each at 1 mol/L but for water, which is pure. Against eight measured equilibria, ωB97M-V's net reactions are 28 kJ/mol (109%) too favourable for the four in which HF replaces a borate's OH, and 6 (47%) off on average for the rest. Against the NBS tables (Wagman et al., J. Phys. Chem. Ref. Data 11, Suppl. 2, 1982), ωB97M-V in SMD hydrates a lone HF 14 kJ/mol (43%) too weakly, and a water 4 kJ/mol (16%) too strongly, which by itself makes the side with HF too high.", "smiles": "CN(C)[Si](N)(N)N + F >> CNC + N[Si](N)(N)F", "free_energy_at_25_C_kJ_per_mol": {"ωB97M-V": -114.5, "PBE0-D3(BJ)": -110.3, "r²SCAN-D4": -118.9, "LC-ωPBE-D3(BJ)": -110.7, "CCSD(T)": -112.0, "ωB97M-V in C-PCM": -104.2}, "energy_without_thermal_terms_by_ωB97M-V_kJ_per_mol": -106.5}, "other_saddles_or_held_points": {"about": "These are the structures' own B3LYP-D4 energies, with no thermal terms, above the reactants' complex. None is on the paths above.", "list": [{"between": ["an adduct", "an adduct"], "is_a_saddle": true, "energy_kJ_per_mol": -74.2, "changing_bonds_ang": ["O–H 1.12", "O–H 1.33"]}, {"between": ["intermediate 5", "an adduct"], "is_a_saddle": true, "energy_kJ_per_mol": -64.5, "changing_bonds_ang": ["N–H 1.23", "O–H 1.30"]}, {"between": ["an adduct", "an adduct"], "is_a_saddle": true, "energy_kJ_per_mol": -63.0, "changing_bonds_ang": ["N–H 1.25", "O–H 1.26"]}, {"between": ["intermediate 5", "an adduct"], "is_a_saddle": true, "energy_kJ_per_mol": -60.9, "changing_bonds_ang": ["N–H 1.22", "O–H 1.30"]}, {"between": ["intermediate 1", "an adduct"], "is_a_saddle": true, "energy_kJ_per_mol": 4.4, "changing_bonds_ang": ["N–H 1.53", "O–H 1.07", "O–H 1.19", "O–H 1.23"]}, {"between": ["an adduct", "an adduct"], "is_a_saddle": true, "energy_kJ_per_mol": 5.4, "changing_bonds_ang": ["Si–F 2.66"]}, {"between": ["an adduct", "an adduct"], "is_a_saddle": true, "energy_kJ_per_mol": 10.1, "changing_bonds_ang": ["Si–F 2.63", "F–H 1.65"]}, {"between": ["intermediate 5", "an adduct"], "is_a_saddle": true, "energy_kJ_per_mol": 12.4, "changing_bonds_ang": ["N–H 1.33", "O–H 1.03", "O–H 1.54", "O–H 1.19"]}, {"between": ["intermediate 4", "an adduct"], "is_a_saddle": true, "energy_kJ_per_mol": 22.3, "changing_bonds_ang": ["N–H 1.51", "F–H 1.02", "O–H 1.05", "O–H 1.68", "O–H 1.21", "O–H 1.47", "O–H 1.22"]}, {"between": ["intermediate 4", "an adduct"], "is_a_saddle": true, "energy_kJ_per_mol": 25.5, "changing_bonds_ang": ["N–H 1.62", "N–H 1.65", "O–H 1.03", "O–H 1.18", "O–H 1.04", "O–H 1.24"]}, {"between": ["an adduct", "an adduct"], "is_a_saddle": true, "energy_kJ_per_mol": 36.0, "changing_bonds_ang": ["N–H 1.52", "O–H 1.44", "O–H 1.06", "O–H 1.30", "O–H 1.08", "O–H 1.14"]}, {"between": ["the reactants' complex", "an adduct"], "is_a_saddle": true, "energy_kJ_per_mol": 37.1, "changing_bonds_ang": ["Si–F 2.39", "F–H 1.20", "O–H 1.15"]}, {"between": ["intermediate 4", "an adduct"], "is_a_saddle": true, "energy_kJ_per_mol": 44.1, "changing_bonds_ang": ["N–H 1.25", "O–H 1.27", "O–H 1.69"]}]}, "starts_in_the_search": 8597, "series": ["Si(NH₂)₃ bound to N, in which what changes is the group that leaves", "Si(NH₂)₃–N(CH₃)₂ with each etchant"], "structures_ang": {"the separate cluster": ["C -1.256 0.405 1.543", "N -0.023 0.363 0.769", "C 1.153 0.417 1.625", "Si 0.029 -0.207 -0.862", "N -1.438 0.352 -1.575", "N 1.564 0.300 -1.463", "N 0.012 -1.897 -1.226", "H -2.136 0.360 0.888", "H -1.323 -0.439 2.261", "H -1.317 1.338 2.135", "H 2.076 0.389 1.033", "H 1.160 1.347 2.225", "H 1.183 -0.430 2.341", "H -1.742 1.312 -1.429", "H -1.671 0.048 -2.518", "H 1.890 1.249 -1.295", "H 1.852 -0.014 -2.387", "H 0.826 -2.462 -0.997", "H -0.840 -2.430 -1.067"], "the reactants' complex": ["C 1.486 0.784 2.636", "N 0.487 -0.123 1.986", "C 0.202 -1.312 2.852", "Si 0.866 -0.619 0.251", "N -0.318 -1.550 -0.463", "N 2.371 -1.343 0.311", "N 0.777 0.966 -0.606", "F -1.631 1.996 -0.528", "O -1.155 -0.460 -4.079", "O 1.303 0.391 -3.274", "O -2.564 -0.041 -1.798", "O -1.874 1.325 1.949", "H 2.436 0.253 2.772", "H 1.638 1.678 2.020", "H 1.091 1.083 3.616", "H -0.573 -1.927 2.379", "H -0.155 -0.952 3.826", "H 1.120 -1.897 2.983", "H -1.156 -1.157 -0.902", "H -0.389 -2.551 -0.297", "H 2.720 -1.903 -0.463", "H 3.108 -1.083 0.964", "H 1.452 1.661 -0.266", "H 0.997 0.817 -1.629", "H -0.193 1.425 -0.570", "H -1.544 0.045 -4.808", "H -0.421 0.422 1.951", "H -1.735 -0.277 -3.296", "H 1.575 1.149 -3.813", "H 0.421 0.114 -3.636", "H -3.532 -0.065 -1.781", "H -2.292 0.793 -1.319", "H -1.880 1.624 0.994", "H -2.637 0.734 2.039"], "saddle 1": ["C -2.619 0.808 -1.056", "N -1.639 0.414 0.001", "C -2.320 0.180 1.310", "Si -0.565 -1.005 -0.553", "N 0.648 -1.198 0.781", "N -1.490 -2.417 -0.377", "N -0.092 -0.957 -2.155", "F 0.776 1.029 -0.679", "O 3.124 0.672 -1.708", "O 0.934 0.805 2.759", "O 3.232 -1.597 -0.217", "O 1.204 2.917 1.047", "H -3.222 1.644 -0.679", "H -3.270 -0.047 -1.280", "H -2.076 1.113 -1.958", "H -3.061 -0.619 1.189", "H -1.583 -0.104 2.069", "H -2.818 1.110 1.613", "H 0.746 -0.395 1.452", "H 1.613 -1.359 0.383", "H -2.170 -2.685 -1.085", "H -1.739 -2.799 0.533", "H -0.301 -1.725 -2.787", "H 0.399 -0.179 -2.578", "H -0.983 1.200 0.110", "H 3.705 1.381 -1.396", "H 2.224 0.879 -1.327", "H 0.441 -2.026 1.354", "H 1.052 1.649 2.256", "H 1.763 0.683 3.246", "H 3.310 -0.805 -0.810", "H 3.294 -2.364 -0.806", "H 0.459 3.536 1.026", "H 1.025 2.260 0.319"], "intermediate 1": ["C -1.687 -2.358 2.029", "N -0.530 -2.080 1.133", "C -0.835 -2.511 -0.260", "Si 0.263 -0.249 1.300", "N 1.046 1.506 1.570", "N 1.667 -0.753 0.419", "N -1.140 0.459 0.600", "F 0.316 -0.484 2.926", "O -1.051 0.693 -2.285", "O 1.705 0.277 -2.224", "O -0.941 3.423 -1.998", "O 1.590 2.801 -0.964", "H -2.553 -1.764 1.710", "H -1.424 -2.099 3.060", "H -1.947 -3.424 1.968", "H -1.070 -3.585 -0.269", "H 0.024 -2.319 -0.912", "H -1.702 -1.951 -0.631", "H 1.943 1.456 2.065", "H 1.225 2.016 0.676", "H 0.731 3.133 -1.312", "H 2.545 -0.280 0.629", "H -1.317 1.453 0.728", "H -2.027 -0.038 0.597", "H 0.224 -2.692 1.466", "H 2.370 -0.178 -2.761", "H -1.100 0.548 -1.309", "H -0.110 0.495 -2.481", "H 1.699 -0.181 -1.342", "H 0.447 2.109 2.143", "H 1.863 -1.744 0.286", "H -1.056 2.461 -2.206", "H 1.757 1.992 -1.493", "H -0.929 3.870 -2.858"], "saddle 2": ["C -1.568 -1.588 -3.016", "N -1.470 -1.948 -1.605", "C -2.690 -1.675 -0.851", "Si 1.068 -0.991 -0.177", "N 2.367 -0.278 0.675", "N 0.451 -2.216 0.776", "N 0.010 0.432 -0.521", "F 1.495 -1.463 -1.657", "O 1.690 3.663 1.602", "O 1.261 1.232 2.824", "O -1.323 1.066 1.893", "O 1.627 2.670 -0.950", "H -2.429 -2.063 -3.529", "H -0.646 -1.878 -3.542", "H -1.688 -0.495 -3.119", "H -2.573 -2.018 0.188", "H -3.589 -2.160 -1.281", "H -2.876 -0.588 -0.830", "H 3.066 -0.909 1.071", "H 2.844 0.512 0.237", "H 0.718 -2.306 1.753", "H 1.642 3.104 -0.059", "H 0.566 1.296 -0.755", "H -0.635 0.242 -1.293", "H -1.251 -2.943 -1.538", "H -0.475 1.103 2.395", "H 1.528 2.844 2.129", "H 0.940 4.243 1.801", "H 1.617 0.999 3.695", "H 1.708 0.634 2.170", "H -0.302 -2.839 0.505", "H -0.574 0.671 0.319", "H 1.292 3.345 -1.559", "H -1.797 0.301 2.251"], "the products' complex": ["C -0.119 2.468 2.111", "N -0.141 2.196 0.677", "C 0.680 3.113 -0.109", "Si 0.673 -1.345 -1.150", "N 1.725 0.148 -1.882", "N -0.234 -2.853 -0.306", "N 0.820 -0.470 0.558", "F 2.162 -2.114 -0.810", "O 0.549 -2.072 -2.706", "O -2.726 -0.095 0.515", "O -1.397 -1.758 2.221", "O -0.822 -0.497 -1.362", "H -0.791 1.768 2.631", "H 0.901 2.314 2.501", "H -0.425 3.503 2.362", "H 1.744 2.964 0.140", "H 0.547 2.905 -1.181", "H 0.435 4.178 0.073", "H 2.389 0.578 -1.231", "H 1.118 0.900 -2.220", "H -1.250 -0.705 -2.204", "H -0.686 -2.637 0.598", "H 0.455 0.531 0.538", "H 0.295 -0.934 1.307", "H -1.104 2.225 0.339", "H -3.557 -0.448 0.164", "H 1.292 -2.648 -2.929", "H 1.791 -0.436 0.879", "H -2.057 -0.235 -0.207", "H 2.274 -0.170 -2.685", "H 0.405 -3.636 -0.142", "H -1.963 -2.358 2.729", "H -2.010 -1.179 1.703", "H -0.971 -3.201 -0.926"], "saddle 3": ["C 2.073 0.545 1.966", "N 1.003 -0.437 1.606", "C 1.145 -1.678 2.438", "Si 0.820 -0.808 -0.204", "N -0.555 -1.770 -0.184", "N 2.341 -1.298 -0.712", "N 0.533 0.876 -0.848", "F -2.027 1.388 -0.493", "O 0.300 -0.985 -2.870", "O -2.346 3.953 -1.017", "O -2.298 -0.111 -2.675", "O -1.510 0.760 2.012", "H 2.048 0.697 3.053", "H 3.049 0.147 1.667", "H 1.891 1.506 1.472", "H 0.302 -2.350 2.247", "H 1.156 -1.385 3.495", "H 2.089 -2.178 2.184", "H -1.272 -1.659 0.531", "H -0.929 -2.172 -1.038", "H 2.899 -1.938 -0.149", "H 2.562 -1.375 -1.702", "H 1.125 1.606 -0.438", "H 0.715 0.894 -1.860", "H -0.484 1.167 -0.716", "H 0.363 -1.877 -3.243", "H 0.084 0.003 1.876", "H -0.657 -0.736 -2.930", "H -3.276 4.164 -0.850", "H -2.263 2.988 -0.810", "H -2.623 0.458 -3.389", "H -2.268 0.469 -1.872", "H -1.820 1.000 1.100", "H -2.168 0.134 2.350"], "intermediate 2": ["C -0.944 -1.463 -0.410", "N -1.460 -0.330 0.415", "C -2.469 0.468 -0.345", "Si -0.112 0.761 1.235", "N -1.291 0.812 2.846", "N 1.006 -0.171 2.112", "N -0.363 2.434 1.056", "F 2.503 -0.918 -0.918", "O 0.901 0.713 -0.233", "O 2.276 -3.329 0.166", "O 0.345 1.618 -2.604", "O 1.868 -0.478 -3.455", "H -1.781 -2.136 -0.640", "H -0.176 -2.002 0.156", "H -0.518 -1.073 -1.340", "H -2.929 1.207 0.322", "H -3.239 -0.210 -0.737", "H -1.966 0.979 -1.173", "H -1.447 -0.104 3.281", "H -2.221 1.210 2.669", "H 1.900 -0.465 1.732", "H 0.894 -0.446 3.082", "H 0.094 2.977 0.330", "H -0.976 3.001 1.633", "H -0.866 1.400 3.571", "H 1.622 -0.045 -0.492", "H -1.974 -0.780 1.180", "H 0.623 1.159 -1.097", "H 3.154 -3.735 0.118", "H 2.387 -2.436 -0.245", "H 0.790 2.448 -2.834", "H 0.871 0.904 -3.050", "H 2.141 -0.739 -2.538", "H 1.358 -1.229 -3.793"], "saddle 4": ["C 1.577 1.690 1.972", "N 0.671 0.552 1.657", "C 0.969 -0.562 2.597", "Si 0.553 0.081 -0.328", "N -0.896 -1.050 0.136", "N 2.072 -0.686 -0.258", "N 0.101 1.692 -0.657", "F -3.090 0.331 -0.798", "O 0.273 -0.365 -2.028", "O 0.979 -2.878 -2.783", "O -1.927 0.189 -2.904", "O -2.342 1.290 1.643", "H 2.606 1.422 1.700", "H 1.281 2.585 1.417", "H 1.536 1.906 3.049", "H 0.378 -1.456 2.366", "H 0.745 -0.245 3.625", "H 2.033 -0.823 2.532", "H -1.080 -1.222 1.127", "H -0.786 -1.973 -0.299", "H 2.718 -0.628 0.522", "H 2.535 -1.002 -1.105", "H -0.166 2.388 0.029", "H -0.177 1.966 -1.594", "H -1.779 -0.640 -0.245", "H 0.528 -1.281 -2.305", "H -0.291 0.869 1.861", "H -0.874 -0.065 -2.549", "H 0.345 -3.261 -3.410", "H 0.977 -3.491 -2.030", "H -1.901 1.048 -3.358", "H -2.504 0.306 -2.011", "H -2.392 2.256 1.685", "H -2.671 1.059 0.743"], "intermediate 3": ["C -1.962 0.198 -1.690", "N -1.094 0.649 -0.566", "C -1.939 1.189 0.535", "Si 0.339 -0.659 0.009", "N 1.150 -0.408 -1.497", "N -0.871 -1.912 0.275", "N 1.732 -1.962 0.524", "F -1.107 -3.402 -1.748", "O 0.772 0.265 1.309", "O 1.265 2.846 0.813", "O 2.822 1.917 -1.220", "O -0.593 -0.222 3.686", "H -2.664 -0.563 -1.327", "H -1.358 -0.230 -2.498", "H -2.535 1.052 -2.078", "H -1.311 1.687 1.280", "H -2.658 1.911 0.123", "H -2.491 0.370 1.013", "H 0.654 -0.039 -2.306", "H 2.282 1.095 -1.345", "H -1.826 -1.603 0.463", "H -0.641 -2.587 1.008", "H -1.524 -0.063 3.472", "H 1.742 -2.820 -0.041", "H 1.822 -1.102 -1.821", "H -0.555 1.447 -0.921", "H 0.908 1.247 1.196", "H -1.009 -2.788 -0.940", "H 1.892 2.657 0.070", "H 1.795 3.287 1.494", "H 2.774 2.380 -2.070", "H 1.636 -2.256 1.502", "H -0.116 -0.031 2.848", "H 2.668 -1.549 0.448"], "saddle 5": ["C -1.327 -0.679 -2.281", "N -1.041 -0.560 -0.826", "C -2.098 -1.266 -0.055", "Si 0.835 -0.984 -0.276", "N 2.700 -1.423 0.273", "N 1.450 0.326 -1.217", "N 0.640 -2.619 -0.754", "F -0.205 3.406 1.539", "O 0.581 -0.543 1.316", "O 1.875 2.209 1.388", "O -1.473 2.331 -0.739", "O -1.438 1.007 2.407", "H -2.323 -0.264 -2.494", "H -0.577 -0.134 -2.864", "H -1.313 -1.736 -2.577", "H -3.075 -0.807 -0.265", "H -2.130 -2.321 -0.355", "H -1.894 -1.205 1.018", "H 2.715 -2.152 0.992", "H 3.176 -0.613 0.679", "H 2.424 0.379 -1.500", "H 1.628 1.329 1.032", "H -1.121 1.917 2.256", "H -0.198 -3.003 -1.176", "H 3.290 -1.757 -0.496", "H -2.423 2.515 -0.685", "H -1.149 0.449 -0.615", "H 0.875 0.910 -1.815", "H 0.706 2.922 1.488", "H 2.227 2.037 2.277", "H -1.089 2.784 0.036", "H 1.376 -3.316 -0.698", "H -0.202 -0.032 1.621", "H -1.424 0.894 3.369"], "intermediate 4": ["C 1.292 -1.583 1.892", "N 1.340 -0.469 0.898", "C 2.584 0.340 1.074", "Si -0.295 0.476 0.775", "N -1.537 0.079 1.861", "N -0.973 -0.865 -0.458", "N 0.312 1.839 2.045", "F 0.240 0.522 -2.695", "O -0.168 1.600 -0.413", "O -2.150 0.672 -3.697", "O 2.080 -1.124 -1.807", "O -3.549 -0.002 -1.440", "H 2.225 -2.158 1.825", "H 0.441 -2.239 1.679", "H 1.188 -1.161 2.900", "H 2.578 1.179 0.368", "H 2.655 0.706 2.105", "H 3.446 -0.306 0.864", "H -2.223 -0.651 1.693", "H -3.851 0.822 -1.030", "H -3.113 0.277 -2.286", "H -0.477 -0.855 -1.358", "H -0.462 2.487 2.230", "H 1.075 2.421 1.687", "H 1.477 -0.900 -0.043", "H -2.241 0.026 -4.413", "H -0.054 1.262 -1.352", "H 0.609 1.481 2.960", "H -1.208 0.586 -3.376", "H -1.664 0.507 2.773", "H -0.975 -1.830 -0.114", "H 1.442 -0.515 -2.266", "H 1.908 -2.000 -2.183", "H -1.957 -0.625 -0.698"], "saddle 6": ["C -1.490 -0.177 -1.484", "N -1.204 -0.465 -0.052", "C -2.244 -1.393 0.483", "Si 0.574 -1.001 0.606", "N 1.152 -1.176 -1.236", "N 0.644 -2.675 0.867", "N 2.306 -0.215 0.872", "F 0.566 1.669 0.064", "O 0.115 -0.514 2.141", "O 1.740 1.490 -2.254", "O -1.609 3.138 -0.386", "O 0.397 2.206 2.613", "H -2.496 0.260 -1.557", "H -1.473 -1.108 -2.063", "H -0.763 0.537 -1.880", "H -2.166 -2.354 -0.040", "H -2.089 -1.541 1.556", "H -3.236 -0.956 0.307", "H 2.027 -1.711 -1.271", "H 0.496 -1.705 -1.818", "H -0.800 2.584 -0.261", "H 0.768 -3.373 0.140", "H -0.433 2.665 2.811", "H 2.239 0.785 0.637", "H 1.343 -0.280 -1.731", "H -1.325 0.429 0.436", "H 1.156 1.800 -2.962", "H 0.349 -3.082 1.749", "H 0.171 0.432 2.403", "H 1.274 1.722 -1.410", "H -2.096 2.702 -1.100", "H 2.565 -0.277 1.861", "H 0.459 2.194 1.624", "H 3.085 -0.610 0.335"], "intermediate 5": ["C -1.824 -1.933 -0.365", "N -0.585 -1.353 0.210", "C 0.445 -2.408 0.375", "Si 0.078 0.360 -0.644", "N 0.435 2.176 -1.340", "N 1.311 -0.412 -1.693", "N -1.310 1.256 0.446", "F -1.098 0.233 -1.860", "O 1.129 0.639 0.703", "O -1.580 -0.455 2.905", "O 0.709 0.953 3.353", "O 2.684 1.378 -3.236", "H -2.146 -2.790 0.245", "H -2.619 -1.180 -0.378", "H -1.629 -2.270 -1.390", "H 0.059 -3.194 1.041", "H 1.351 -1.976 0.815", "H 0.683 -2.850 -0.600", "H 1.157 2.149 -2.073", "H -0.389 2.616 -1.762", "H 0.910 -1.058 -2.374", "H 2.209 0.654 -2.715", "H 2.051 0.379 0.578", "H -1.602 0.726 1.283", "H 0.781 2.815 -0.618", "H -0.826 0.087 3.247", "H 0.889 0.896 2.378", "H 2.051 -0.920 -1.210", "H -0.835 -1.079 1.169", "H -2.356 -0.191 3.420", "H 0.606 1.898 3.538", "H -2.156 1.442 -0.099", "H 2.404 1.253 -4.155", "H -0.987 2.159 0.806"], "saddle 7": ["C -2.802 -0.194 1.765", "N -2.418 0.341 0.464", "C -3.374 0.036 -0.594", "Si 0.562 -0.317 0.299", "N 0.287 0.752 -1.334", "N 0.483 1.148 1.226", "N -0.523 -1.638 -0.511", "F 0.502 -1.293 1.668", "O 2.085 -0.790 -0.163", "O 3.602 1.158 -1.276", "O 1.829 -3.320 -1.230", "O 3.002 2.450 1.049", "H -2.788 -1.297 1.734", "H -3.818 0.118 2.084", "H -2.083 0.133 2.530", "H -3.432 -1.055 -0.742", "H -3.041 0.490 -1.541", "H -4.401 0.396 -0.376", "H -0.674 1.100 -1.424", "H 0.899 1.575 -1.347", "H 2.118 2.007 1.165", "H 0.269 1.030 2.216", "H -1.057 -1.357 -1.338", "H -1.201 -2.017 0.156", "H -2.313 1.353 0.538", "H 4.546 0.947 -1.329", "H 0.087 -2.425 -0.800", "H 2.662 -0.143 -0.644", "H 3.503 1.727 -0.470", "H 0.496 0.233 -2.194", "H -0.061 1.932 0.869", "H 2.095 -4.004 -0.598", "H 2.804 3.397 0.993", "H 2.155 -2.475 -0.844"]}, "run_times": ["search by a learned potential (OrbMol-v2) plus a model of solvation (34 atoms): 1,108 s on 32 vCPUs (Intel Xeon).", "convergence of saddles, with the descents to their ends, by B3LYP-D4 in C-PCM water, in PySCF, 25 runs (34 atoms): 107 to 1,528 s each on 8 vCPUs (AMD EPYC, Intel Xeon).", "relaxation of the lowest candidates by B3LYP-D4 in C-PCM water, in PySCF, 8 runs (34 atoms): 482 to 766 s each on 8 vCPUs (AMD EPYC, Intel Xeon).", "vibrations by B3LYP-D4 in C-PCM water, in PySCF, 14 runs (34 atoms): 580 to 1,371 s each on 32 vCPUs (AMD EPYC, Intel Xeon).", "def2-TZVPD single points in PySCF, in four functionals in SMD water, and in ωB97M-V also in C-PCM and a vacuum, 18 runs (34 atoms): 531 to 1,134 s each on 8 vCPUs (AMD EPYC, Intel Xeon).", "search by a learned potential (OrbMol-v2) plus a model of solvation, 3 runs (11 to 19 atoms): 122 to 392 s each on 16 vCPUs (AMD EPYC, Intel Xeon).", "relaxation of the lowest candidates by B3LYP-D4 in C-PCM water, in PySCF, 5 runs (2 to 19 atoms): 12 to 256 s each on 4 vCPUs (AMD EPYC, Intel Xeon).", "vibrations by B3LYP-D4 in C-PCM water, in PySCF (19 atoms): 210 s on 16 vCPUs (AMD EPYC).", "vibrations by B3LYP-D4 in C-PCM water, in PySCF, 4 runs (2 to 15 atoms): 7 to 311 s each on 4 vCPUs (AMD EPYC).", "search by a learned potential (OrbMol-v2) plus a model of solvation, 2 runs (2 to 10 atoms): 11 to 20 s each on 4 vCPUs (AMD EPYC).", "def2-TZVPD single points in PySCF, in four functionals in SMD water, and in ωB97M-V also in C-PCM and a vacuum, 5 runs (2 to 19 atoms): 11 to 227 s each on 4 vCPUs (AMD EPYC, Intel Xeon)."]}